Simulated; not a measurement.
{"formula": "TmP5", "space_group": "P2_1/m", "property": "band gap under pressure", "method": {"name": "r²SCAN, from cells of slightly less and more volume with the shape and atoms relaxed, at 0 K", "program": "our DFT code", "known_error": "In our tests of r²SCAN on nine mostly stiff crystals without moments, the gap's dE/d ln V was on average 1.0 eV from the measured one and its dE/dP 7 meV per GPa, though a soft crystal's error per GPa can be many times that; none of those tests used our PAW files with 4f in the core."}, "notes": ["With 4f held in the core, the band edges are those of the other electrons, and the real crystal may have a 4f level between them.", "The remaining notes are on the crystal's structure and ground state.", "Tm is calculated as trivalent, with its 4f electrons held in the core, so their moment and levels are left out. Its PAW file is pslibrary's, regenerated with an added f projector that was set by agreement with VASP.", "Tm's empty 4f level may really lie below the conduction band, and narrow the gap."], "caution": "Some of these results are doubtful; see the notes after them.", "structure": {"cell": {"a": 4.926, "b": 9.335, "c": 5.314, "beta": 102.45}, "sites": [["Tm", "2e", 0.0014, 0.25, 0.3474], ["P", "2e", 0.275, 0.25, 0.8916], ["P", "4f", 0.285, 0.5286, 0.4041], ["P", "4f", 0.3841, 0.5929, 0.0437]], "relaxed_in": "r²SCAN", "starting_structure": "a calculated one from the Materials Project"}, "values": {"gap_slope_with_pressure_meV_per_GPa": -18.8, "gap_slope_with_log_volume_eV": 1.34, "least_direct_gap_slope_with_log_volume_eV": 0.6, "hydrostatic_bulk_modulus_GPa": 70.9}, "ground_state": {"method": "r²SCAN", "program": "our DFT code", "energy_above_hull_meV_per_atom": 0, "band_gap_eV": 0.33, "magnetic_order_without_4f_moments": "none"}, "notes_on_the_results": {"notes": ["With 1% less and more volume (steps of 0.01 in ln V), and the shape and atoms relaxed, the pressure changes by +0.72 and −0.70 GPa, which is a bulk modulus of 70.9 GPa. Each 1% of volume changes a by 0.44%, b by 0.23% and c by 0.30%, and the angles too.", "The r²SCAN gap changes by −14 meV when squeezed and by +13 meV when stretched, so dE/d ln V is 1.34 eV and dE/dP is −18.8 meV per GPa.", "The least direct gap changes by −6 meV when squeezed and by +6 meV when stretched, so its dE/d ln V is 0.60 eV and its dE/dP is −8.5 meV per GPa.", "A slope of under 1 eV in the volume is within the method's error, so even its sign is unsure.", "The remaining notes are on the crystal's structure and ground state.", "In r²SCAN, a gap as narrow as this crystal's is often half the real one, or less."]}, "run_times": {"this_property": ["Our DFT code, r²SCAN relaxation in a fixed cell, 7 runs (12 atoms, 168 k-points): from 9 s (2 steps) to 18 s (5 steps) on 16 vCPUs (AMD EPYC), summing to 84 s.", "Our DFT code, r²SCAN single point with band energies, 3 runs (12 atoms, 108 k-points): from 8 s (bands at 49 k-points) to 11 s (bands at 83 k-points) on 16 vCPUs (AMD EPYC), summing to 27 s.", "Together these used 30 vCPU-minutes."]}}